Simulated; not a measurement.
{"formula": "AuSn2Sb2", "space_group": "Pbam", "property": "Mössbauer parameters", "of": {"nucleus": "119Sn"}, "method": {"name": "r²SCAN+rVV10", "program": "dft", "known_error": "In our tests its isomer shifts missed 27 measured ones by 0.12 mm/s on average, and its splittings were typically a quarter off, and too large for tin(II)."}, "notes": ["The parameters are for atoms at rest. Velocities are for the γ ray of 23.87 keV. The splitting has the sign of eQVzz, for the excited level's tabulated quadrupole moment Q of −132 mb (Stone, IAEA, INDC(NDS)-0833, 2021).", "The isomer shift is against CaSnO₃ or SnO₂, from the density at the nucleus by a straight line that is fitted to the measured shifts of 27 sites. How well it ranks similar crystals hasn't been tested.", "Spin–orbit coupling is left out, which can move the gradients at and beside Au, Sn and Sb. In our tests it moved some heavy elements' by next to nothing, and Bi's in Bi₂Se₃ by over half."], "structure": {"cell": {"a": 5.904, "b": 11.233, "c": 3.922}, "sites": [["Au", "2a", 0, 0, 0], ["Sn", "4g", 0.1626, 0.3296, 0], ["Sb", "4h", 0.2374, 0.6231, 0.5]], "relaxed_in": "r²SCAN+rVV10", "starting_structure": "a calculated one from the Alexandria database"}, "values": {"sites": {"Sn": {"isomer_shift_mm_per_s": 2.72, "quadrupole_splitting_mm_per_s": 0.65, "Vzz_1e21_V_per_m2": -7.74, "asymmetry": 0.34, "Vzz_axis": "towards a neighbouring Au"}}}, "ground_state": {"method": "r²SCAN+rVV10", "program": "dft", "energy_above_hull_meV_per_atom": 134, "magnetic_order": "none"}, "notes_on_the_results": {"notes": ["By Löwdin's projections, Sn's valence shell holds 1.70 s and 2.33 p electrons, of which the p orbital along the axis of Vzz holds 0.87 electrons, and the two across it 0.73 each on average. These counts move charge from anions to cations, so they compare only between sites with like neighbours, and to about 0.03 electron. In our tests an imbalance of under 0.2 electron followed the gradient poorly. In a few test crystals an s electron was worth about +3.6 mm/s of shift, and a p electron −0.4."]}, "run_times": {"this_property": ["r²SCAN+rVV10 single point with electric field gradients, 2 runs (10 atoms): 11 s (704 k-points) and 24 s (1,500 k-points) on 16 vCPUs (AMD EPYC).", "r²SCAN+rVV10 single point (10 atoms, 324 k-points): 20 s on 16 vCPUs (AMD EPYC).", "Together these used 15 vCPU-minutes."]}}